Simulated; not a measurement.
{"reaction": "SnMe3(OCH2CF3) → SnMe3 + OCH2CF3", "what": "Loss of OCH2CF3 from trimethyl(2,2,2-trifluoroethoxo)tin as a radical, in the gas", "ligands": {"Me": "methyl", "OCH2CF3": "2,2,2-trifluoroethoxo"}, "about": "Each species is calculated as one uncharged molecule in vacuum, in its lowest form found, whatever its form in a real solid, liquid or vapour. Molecules are chosen to fill series, and some have never been made.", "series": ["Loss of OCH2CF3 from MMe3(OCH2CF3) as a radical, in the gas", "Loss of X from SnMe3X as a radical, in the gas"], "method": {"program": "Our DFT code, in Gaussian basis sets, with all electrons and scalar relativity (X2C).", "structures": "Shapes, conformers and spins were searched with the learned potential OrbMol-v2. The lowest few of each spin were then relaxed in PBE0-D3(BJ), which also gave the harmonic vibrations. That used x2c-TZVPPall on C and H, and the energies' basis on other atoms.", "energies": "Single points on those structures, each with a search for lower electronic states, in x2c-TZVPPall (quadruple zeta from K on) with added diffuse functions, and with no counterpoise correction. Open shells are unrestricted, and so is a singlet where that lowers it. Each species has the spin that is lowest in ωB97M-V, which is the main method. ωB97M(2) is a double hybrid.", "CCSD(T)": "On restricted Hartree–Fock orbitals, in x2c-TZVPPall, plus MP2's change on going to x2c-QZVPPall with added diffuse functions. Hf to Hg instead have cc-pwCVTZ-PP and cc-pwCVQZ-PP, with core potentials. The valence is correlated, with any shells just under it, and the rest is frozen. It isn't extrapolated to a complete basis.", "ωB97M-V in PySCF": "A repeat in a second code, PySCF, on the same structures, in def2-TZVPPD, which has core potentials beyond Kr and otherwise no relativity.", "thermal_terms": "An ideal gas at 1 bar, of rigid rotors with PBE0-D3(BJ)'s unscaled harmonic vibrations. The entropy of modes under about 100 cm⁻¹ is damped by Grimme's formula. Only one conformer counts, so entropies and free energies of floppy molecules are rough. All the methods share these terms, and the spin–orbit shift.", "charges_and_bond_orders": "Intrinsic charges and spin populations come from our DFT code's own form of intrinsic atomic orbitals, and bond orders are Wiberg–Mayer indices in similar orbitals.", "spin_orbit_coupling": "Its shift is that of self-consistent two-component PBE0, in a triple-zeta basis with spin–orbit core potentials on heavy atoms. A light degenerate radical has its first-order lowering instead, and a free F, Cl or Br atom has its hydride's shift plus that lowering (an atom's from our DFT code's built-in PBE atom)."}, "check_against_measurements": "This reaction counts as unchecked, as the check had too few cases like it. On 36 measured main-group bond enthalpies (nearly all to H, halogens or alkyls, and none of them to Ga or In), ωB97M-V is off by a mean of 10 kJ/mol (3.1%), and passes the marks that were set beforehand.", "check_of_the_search": "Of 139 random reactions that were searched again, with 2.5 times the effort and other random starts, 0 of 263 species and 2 of 32 saddles came out over 4 kJ/mol lower. The largest fall in a barrier was 41 kJ/mol (13%). The reaction enthalpies moved by a mean of 0.1 kJ/mol (0.04%). That leaves out 1 whose repeat hadn't ended.", "products_less_reactants": {"enthalpy_at_298_K_kJ_per_mol": {"ωB97M-V": 364.6, "PBE0-D3(BJ)": 345.7, "r²SCAN-D4": 342.1, "ωB97M(2)": 372.8, "CCSD(T)": 375.2, "ωB97M-V in PySCF": 363.4}, "agreement": "The 6 values agree on its sign. They span 33 kJ/mol, or 9% of ωB97M-V's.", "its_parts_kJ_per_mol": {"ωB97M-V electronic energy": 378.8, "spin–orbit shift": -0.4, "PBE0-D3(BJ) zero-point energy": -14.2, "heating to 298 K": 0.4}, "PBE0-D3(BJ)_entropy_at_298_K_J_per_mol_K": 183, "ωB97M-V_Gibbs_energy_at_1_bar_kJ_per_mol": {"298 K": 310, "500 K": 270, "700 K": 230}, "D3(BJ)_dispersion's_part_of_PBE0's_value_kJ_per_mol": 12.2}, "the_broken_bond_in_PBE0-D3(BJ)": {"ligand": "OCH2CF3", "distances_Å": {"Sn–O": 2.006}, "bond_order": 0.64, "relaxed_force_constant_N_per_m": 263, "ligand's_intrinsic_charge_e": -0.55, "ligand's_Bader_charge_e": -0.72, "electronic_energy_to_part_the_unrelaxed_fragments_kJ_per_mol": 375, "their_relaxation_afterwards_kJ_per_mol": {"the rest": -11, "the ligand": -5}}, "ceilings_on_the_rate": {"method": "A rough ceiling, as no path was searched: the equilibrium constant, times the rate at which the two products would rejoin if every collision of hard spheres 5 Å across did so, and at most kT/h. A barrier to rejoining, a change of spin or the need to line up makes the real rate lower, perhaps by powers of ten. It's the forward rate alone, in the high-pressure limit, so a small molecule at a reactor's pressure can be far slower, and a surface far faster. The rates aren't checked against measurements, and an error of 10 kJ/mol changes one 8-fold at 300 °C. The methods share their entropies, whose error can be tenfold too, and isn't in the spread.", "200 °C": {"log10_of_the_rate_per_s": {"ωB97M-V": -20.7, "PBE0-D3(BJ)": -18.6, "r²SCAN-D4": -18.2, "ωB97M(2)": -21.6, "CCSD(T)": -21.9}, "spread_across_methods_in_powers_of_ten": 3.6, "in_ωB97M-V": {"set_by": "the products' parting", "ΔH_kJ_per_mol": 363, "log10_of_the_prefactor_of_exp(−ΔH/RT)_per_s": 19.4}}, "300 °C": {"log10_of_the_rate_per_s": {"ωB97M-V": -13.6, "PBE0-D3(BJ)": -11.9, "r²SCAN-D4": -11.6, "ωB97M(2)": -14.4, "CCSD(T)": -14.6}, "spread_across_methods_in_powers_of_ten": 3.0, "in_ωB97M-V": {"set_by": "the products' parting", "ΔH_kJ_per_mol": 362, "log10_of_the_prefactor_of_exp(−ΔH/RT)_per_s": 19.4}}, "400 °C": {"log10_of_the_rate_per_s": {"ωB97M-V": -8.7, "PBE0-D3(BJ)": -7.2, "r²SCAN-D4": -6.9, "ωB97M(2)": -9.3, "CCSD(T)": -9.5}, "spread_across_methods_in_powers_of_ten": 2.6, "in_ωB97M-V": {"set_by": "the products' parting", "ΔH_kJ_per_mol": 361, "log10_of_the_prefactor_of_exp(−ΔH/RT)_per_s": 19.4}}}, "species": [{"species": "SnMe3(OCH2CF3)", "name": "trimethyl(2,2,2-trifluoroethoxo)tin", "formula": "C5H11F3OSn", "spin": "singlet", "starts_relaxed": {"by the learned potential": 32, "by DFT, until clearly higher": 3}, "in_PBE0-D3(BJ)": {"bonds_to_the_centre": [{"ligand": "Me", "count": 3, "distances_Å": {"Sn–C": 2.133}, "bond_order": 0.87, "relaxed_force_constant_N_per_m": 219, "ligand's_intrinsic_charge_e": -0.27}, {"ligand": "OCH2CF3", "count": 1, "distances_Å": {"Sn–O": 2.006}, "bond_order": 0.64, "relaxed_force_constant_N_per_m": 263, "ligand's_intrinsic_charge_e": -0.55}], "angles_degrees": {"C–Sn–C": [113, 114, 115], "C–Sn–O": [101, 106]}, "centre's_charge_e": {"intrinsic": 1.37, "Bader": 1.8}, "dipole_moment_D": 3.14, "highest_filled_level_eV": -7.56, "orbital_gap_eV": 7.04, "zero_point_energy_kJ_per_mol": 407.5, "entropy_at_298_K_J_per_mol_K": 513, "strongest_harmonic_infrared_bands_[cm⁻¹,km/mol]": [[784, 128], [1175, 238], [1183, 113], [1195, 315], [1296, 96]], "atoms_Å": "Sn 0.000 0.000 0.000; C 1.769 -0.740 -0.934; H 2.630 -0.155 -0.615; H 1.660 -0.651 -2.015; H 1.928 -1.787 -0.678; C 0.190 0.426 2.087; H 1.057 1.060 2.264; H -0.706 0.928 2.451; H 0.316 -0.504 2.642; C -1.745 -1.119 -0.503; H -2.622 -0.663 -0.045; H -1.655 -2.148 -0.155; H -1.871 -1.121 -1.585; F 1.747 3.345 -1.832; C 1.379 3.338 -0.550; F 2.187 2.461 0.083; F 1.644 4.551 -0.043; C -0.082 2.982 -0.359; O -0.407 1.753 -0.887; H -0.657 3.769 -0.862; H -0.275 3.075 0.720"}}, {"species": "SnMe3", "name": "trimethyltin", "formula": "C3H9Sn", "spin": "doublet", "⟨S²⟩_in_ωB97M-V": 0.752, "starts_relaxed": {"by the learned potential": 16, "by DFT, until clearly higher": 1}, "in_PBE0-D3(BJ)": {"bonds_to_the_centre": [{"ligand": "Me", "count": 3, "distances_Å": {"Sn–C": 2.164}, "bond_order": 0.91, "relaxed_force_constant_N_per_m": 194, "ligand's_intrinsic_charge_e": -0.28}], "angles_degrees": {"C–Sn–C": [108]}, "centre's_charge_e": {"intrinsic": 0.84, "Bader": 1.14}, "centre's_intrinsic_spin_population": 0.81, "dipole_moment_D": 0.38, "highest_filled_level_eV": -5.3, "orbital_gap_eV": 2.93, "zero_point_energy_kJ_per_mol": 280.2, "entropy_at_298_K_J_per_mol_K": 373, "strongest_harmonic_infrared_bands_[cm⁻¹,km/mol]": [[513, 70], [776, 134], [3052, 39], [3145, 23], [3166, 16]], "atoms_Å": "Sn 0.000 0.000 0.000; C 1.465 -0.328 1.559; H 2.473 -0.183 1.174; H 1.284 0.391 2.361; H 1.377 -1.337 1.961; C -1.965 -0.223 0.880; H -2.063 0.494 1.698; H -2.096 -1.230 1.273; H -2.740 -0.026 0.140; C 0.196 2.050 -0.667; H -0.552 2.279 -1.426; H 0.046 2.709 0.191; H 1.188 2.225 -1.080"}}, {"species": "OCH2CF3", "name": "2,2,2-trifluoroethoxyl radical", "formula": "C2H2F3O", "smiles": "[O]CC(F)(F)F", "spin": "doublet", "⟨S²⟩_in_ωB97M-V": 0.754}], "run_times": ["search over shapes, conformers and spins, with the learned potential OrbMol-v2, 3 runs (8 to 21 atoms): 25 to 181 s each on 4 vCPUs (AMD EPYC, Intel Xeon).", "PBE0-D3(BJ) relaxations and vibrations, in our DFT code (21 atoms): 456 s on 8 vCPUs (AMD EPYC).", "single points in four functionals, with PBE0's charges and bond orders, in our DFT code (21 atoms): 180 s on 8 vCPUs (AMD EPYC).", "PBE0-D3(BJ) relaxations and vibrations, in our DFT code, 2 runs (8 to 13 atoms): 200 to 248 s each on 4 vCPUs (AMD EPYC).", "single points in four functionals, with PBE0's charges and bond orders, in our DFT code, 2 runs (8 to 13 atoms): 88 to 102 s each on 4 vCPUs (AMD EPYC).", "PBE0 single points without and with spin–orbit coupling, in our DFT code (21 atoms): 19 s on 8 vCPUs (AMD EPYC).", "CCSD(T) in a triple-zeta basis, and MP2 in a quadruple-zeta one, in our DFT code (21 atoms): 26 s on one H200.", "PBE0 single points without and with spin–orbit coupling, in our DFT code, 2 runs (8 to 13 atoms): 35 to 41 s each on 4 vCPUs (AMD EPYC).", "CCSD(T) in a triple-zeta basis, and MP2 in a quadruple-zeta one, in our DFT code (13 atoms): 183 s on 16 vCPUs (AMD EPYC).", "CCSD(T) in a triple-zeta basis, and MP2 in a quadruple-zeta one, in our DFT code (8 atoms): 290 s on 8 vCPUs (AMD EPYC).", "PBE0-D3(BJ) single points of the two unrelaxed fragments, in our DFT code (8 atoms): 12 s on 8 vCPUs (AMD EPYC)."]}